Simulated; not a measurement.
{"material": "amorphous Ge₂₈Te₇₂", "nominal_atomic_percent": {"Ge": 28.0, "Te": 72.0}, "how_its_cells_were_made": "A learned potential (a NEP) cooled 6 melts of about 100 atoms (starting temperature 1200 K) at 0.7 K/ps, under 0.3 GPa, and another, PET-MAD, annealed them. VASP, in r²SCAN+rVV10 without spin, then relaxed each glass's atoms and volume at 0 K. The melts were cooled under a load, which was chosen to bring six trial glasses near their measured densities. So fast a quench leaves more disorder than a real glass has, and the composition may really crystallise or unmix.", "cell": "Number 4 of 6. One cell's values scatter about the glass's.", "atoms_in_the_cell": {"Ge": 28, "Te": 72}, "structure": {"method": "A learned potential's quench, last relaxed in r²SCAN+rVV10 by our DFT code.", "cubic_cell_side_angstrom": 15.028, "positions_angstrom": {"Ge": [[14.67, 8.95, 7.72], [0.81, 13.77, 14.24], [2.19, 11.52, 6.14], [7.26, 8.85, 8.66], [6.11, 9.38, 12.66], [11.29, 13.73, 2.87], [9.62, 10.01, 11.58], [10.72, 0.18, 0.88], [13.01, 4.09, 0.22], [10.09, 1.87, 9.31], [12.71, 0.54, 6.6], [2.43, 7.75, 5.26], [2.57, 1.01, 1.1], [7.66, 3.75, 6.78], [4.09, 14.16, 4.52], [0.36, 14.41, 3.94], [3.37, 8.88, 9.15], [13.04, 11.62, 5.45], [1.91, 4.39, 3.24], [5.64, 3.51, 11.04], [5.78, 1.75, 14.35], [11.27, 1.29, 12.6], [14.83, 5.42, 6.15], [1.59, 0.46, 8.0], [12.89, 4.2, 10.89], [12.89, 7.73, 13.07], [10.58, 9.12, 7.68], [11.16, 7.1, 1.58]], "Te": [[0.78, 10.85, 11.91], [3.13, 3.07, 8.69], [5.66, 10.38, 10.19], [3.6, 1.53, 3.48], [12.86, 9.03, 1.97], [10.86, 9.99, 3.85], [4.21, 1.2, 10.61], [9.99, 12.13, 10.09], [7.41, 3.31, 13.05], [15.03, 6.34, 3.69], [7.26, 4.93, 9.15], [8.74, 8.03, 1.99], [5.68, 6.9, 7.85], [13.48, 1.98, 4.37], [2.25, 13.94, 10.23], [11.95, 10.09, 12.78], [3.76, 5.23, 5.13], [1.38, 10.75, 8.88], [13.66, 12.56, 2.86], [7.62, 6.08, 0.38], [10.82, 13.86, 5.45], [8.09, 10.6, 13.77], [12.55, 5.24, 7.39], [2.43, 12.47, 3.44], [14.76, 13.61, 6.63], [1.41, 6.78, 7.77], [10.04, 2.53, 6.76], [0.69, 2.92, 5.71], [4.26, 9.52, 6.44], [6.5, 13.3, 4.18], [3.82, 14.13, 7.14], [11.61, 7.58, 5.88], [8.36, 14.16, 0.34], [2.97, 8.58, 2.36], [3.41, 2.91, 14.53], [8.1, 5.74, 5.15], [5.81, 1.95, 6.39], [3.34, 13.84, 14.92], [9.47, 7.86, 9.85], [5.6, 5.56, 2.98], [8.08, 0.25, 5.63], [14.98, 0.61, 0.86], [13.45, 6.79, 10.73], [12.04, 14.05, 13.97], [11.91, 0.22, 10.07], [10.29, 2.65, 0.39], [5.69, 14.52, 12.86], [6.85, 6.87, 12.69], [0.2, 11.3, 14.75], [9.56, 11.88, 2.18], [7.7, 0.9, 9.49], [13.7, 2.75, 12.92], [11.23, 5.96, 14.16], [14.87, 7.94, 14.84], [2.34, 8.56, 12.06], [10.28, 4.01, 10.86], [14.0, 3.06, 8.85], [0.01, 14.47, 11.82], [5.55, 9.42, 2.8], [11.76, 5.13, 3.24], [9.21, 4.02, 3.11], [8.35, 14.71, 11.89], [0.46, 5.3, 14.36], [4.01, 10.0, 14.02], [12.12, 10.98, 8.68], [3.41, 5.97, 1.24], [8.36, 10.12, 6.67], [0.18, 9.84, 5.16], [5.97, 11.36, 0.88], [6.51, 0.77, 1.65], [3.97, 5.42, 11.91], [1.66, 4.28, 10.68]]}}, "density": {"method": "The volume that VASP's r²SCAN+rVV10 gave after the learned potential's quench.", "known_error": "It was about 4% under the measured density in 32 chalcogenide glasses and films.", "g_per_cm3": 5.49}, "thermal_conductivity": {"method": "Calculated by the harmonic theory of Allen and Feldman, in r²SCAN+rVV10 without spin, by our plane-wave PAW DFT code. That relaxed the cell's atoms again at its volume, to 0.003 eV/Å, and found its force constants by perturbation theory, at 300 eV and Γ. They were interpolated to 4×4×4 wavevectors. The long-ranged forces of the Born charges are left out in this cell, where the filled and empty levels at that k-point, which may be a defect's, lie within 0.5 eV, and the levels there are smeared by 0.05 eV. A mode's diffusivity sums its couplings to the others by the heat flux, and we gave that sum's delta function a Gaussian's standard deviation of 0.28 meV, which is four spacings of the lower half of the modes. The modes have Bose–Einstein statistics, and the structure is frozen at every temperature. Anharmonicity, the long free paths of sound waves, any electrons' heat and a film's interfaces are left out.", "known_error": "It usually reads low, and it failed its check on changes. For about 35 chalcogenide glasses and films at room temperature, it gave a median of about 0.75 of the measured value, and 0.6 to 1.15 for eight in ten. Most bulk selenides read about 0.7, as did Ge₂Sb₂Te₅, the best-measured film, while one laboratory's films and two Te-rich glasses mostly read high. It followed the changes among bulk Ge–Ga–Se glasses, but among like tellurides it did worse than assuming none. Other temperatures are unchecked, and many such glasses soften or crystallise below 600 K.", "at_300_k_w_per_m_k": 0.148, "along_x_y_and_z_at_300_k_w_per_m_k": [0.151, 0.132, 0.162], "by_temperature_w_per_m_k": {"100 K": 0.14, "150 K": 0.145, "200 K": 0.147, "250 K": 0.148, "300 K": 0.148, "400 K": 0.149, "500 K": 0.149, "600 K": 0.149}}, "run_times": ["r²SCAN+rVV10 relaxation, perturbation theory and Allen–Feldman sums in our DFT code (100 atoms): 3,130 s on 16 vCPUs (AMD EPYC)."]}